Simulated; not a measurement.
{"material": "amorphous SiO₂/largely crystalline HfO₂ with an oxide layer of 50% Al and 50% Be, at 3.6×10¹⁴ cations/cm²", "family": "thinner and thicker dipole layers between amorphous silica and largely crystalline hafnia", "design": {"dopant": "Be", "codopant": "Al", "share": 50, "cations": 4}, "added_cations_1e14_per_cm2": {"Al": 1.81, "Be": 1.81}, "method": "Learned potentials made this structure. NEP89 quenched the two films, and PET-MAD relaxed them, and then, with every mass set to 25 u, melted the middle of the stack at 5000 K, held it at 3200 K for 4.5 ps, cooled it to 1400 K in 9 ps and then to 100 K, and relaxed it. r²SCAN at 500 eV (PAW, Γ point, dipole correction) then relaxed it for up to 12 steps, towards 0.12 eV/Å. Atoms tagged 0 stayed where the potentials put them, and those tagged 2 moved as one body. The undoped stacks' and crystalline oxides' values were calculated beforehand in the DFT code, with the same PAW files. A threshold shift is the vacuum step of a blank, which is the same stack with a layer of HfO₂, less this stack's. The blank's layer has as many cations as this one. What HSE06 adds to the blank is taken from a blank with eight. No cell was tested for whether bonds still join the silica to the hafnia.", "check_against_measurements": "At this dose the method failed its check. With La, Al and Y, mean shifts from the blank were 0.165 V off, where predicting no shift gives 0.166, though the three came out in the measured order. From the stack with no layer, which wasn't the check's zero, they were 0.05 V off. The measured values were interpolated or scaled from other doses, and the other elements and quantities are unchecked at this one. Measured with Al alone, in other stacks: +40 mV for each 10¹⁴/cm² (Suarez-Segovia et al., IEEE Electron Device Letters), and +0.12 V for 0.56 nm of its oxide (Zheng et al., IEEE Transactions on Electron Devices, 2022). No measured shift was compared for Be.", "limits": "There is no silicon channel, gate metal or fixed charge, and the layer was put at the interface by hand. The potentials have no explicit long-range electrostatics. PET-MAD's energies favour large dipoles more than r²SCAN's do, so it probably exaggerates differences between layers. The slab's free faces can set its gap. The melt's height is fixed by an assumed volume for each oxide, which the added thickness mostly repeats.", "note": "This is one small glass. Its step scatters from glass to glass by 0.6 to 1.2 V, depending on the layer, so only the mean of many is a prediction. A state's shares are as the DFT code divides it among the atoms, and another division would give other shares.", "zero_of_the_shifts": "The blank only adds HfO₂ to HfO₂, which should shift nothing, yet its vacuum step lies 0.21 ± 0.05 V from that of the stack with no layer, for an unknown cause. So the zero of these shifts is unsure by about that much, and those from the blank were mostly more negative than the measured ones.", "threshold_shift_of_all_cells_V": {"mean": 0.135, "standard_error": 0.071, "cells": 126, "mean_from_the_stack_with_no_layer": 0.341}, "r2SCAN": {"vacuum_step_hafnia_less_silica_eV": -2.087, "slab_gap_eV": 3.416, "highest_filled_state_shares": {"O": 0.95, "Si": 0.02, "Hf": 0.0, "Al": 0.03, "Be": 0.0}, "lowest_empty_state_shares": {"O": 0.39, "Si": 0.0, "Hf": 0.61, "Al": 0.0, "Be": 0.0}, "threshold_shift_V": 0.449, "largest_force_left_eV_per_angstrom": 0.055, "dopants": {"Al": {"effective_coordination_number": 3.87, "oxygen_bond_angstrom": 1.775, "share_of_its_oxygens_on_Si": 0.62, "share_of_its_oxygens_on_Hf": 0.38}, "Be": {"effective_coordination_number": 2.9, "oxygen_bond_angstrom": 1.561, "share_of_its_oxygens_on_Si": 0.5, "share_of_its_oxygens_on_Hf": 0.67}}, "Si_O_Si_bridges": 42, "oxygens_on_one_Si": 12, "O_O_bonds": 0}, "HSE06_on_that_structure": {"vacuum_step_hafnia_less_silica_eV": -2.184, "slab_gap_eV": 4.593}, "structure_from_the_learned_potentials": {"cell_angstrom": [10.5, 10.5, 27.0], "elements": "O O Si O Si O Si O O O O Si O Si O O Si O O O O O O Si O O O O Si O O O Si Si Si O O Si O O Si O Si O O Si Si O O Si O Si Si O Si Si O O O O O O O O O O O Si O O Si Si O O Hf Hf O O O Hf Hf O O O O Hf Hf O Hf O Hf Hf O O O O O O O Hf Hf O O O O O O O O O Hf Hf O O O Hf Hf O O Hf O Hf O O O O Hf O Hf Hf O Hf Hf O O O O O Hf O Hf O O O Al O Be O Al O O O Be", "tags": "000011001110110101010000001100001000010110110011101011110100011001001010111221221112122122212111212211112111122112121222212221112221122212121221111111111", "positions_angstrom": [[2.664, 7.051, 7.294], [5.564, 3.476, 7.766], [6.219, 0.589, 6.796], [2.446, 10.055, 8.706], [1.47, 4.533, 13.68], [8.057, 10.161, 10.096], [6.163, 3.412, 6.265], [1.375, 8.033, 5.261], [6.747, 0.283, 14.239], [6.874, 6.669, 9.923], [9.7, 8.059, 11.295], [8.824, 4.387, 7.083], [5.208, 5.909, 11.952], [5.571, 2.078, 10.882], [7.292, 1.156, 7.908], [0.629, 5.676, 10.917], [5.41, 6.345, 5.772], [4.239, 7.042, 9.656], [6.736, 7.254, 5.462], [0.092, 10.132, 10.006], [0.376, 8.959, 7.513], [8.032, 5.595, 7.763], [9.531, 3.603, 8.323], [0.558, 3.048, 8.345], [3.46, 4.846, 8.344], [6.916, 9.828, 6.061], [5.264, 1.738, 12.4], [5.531, 0.689, 9.942], [0.179, 8.973, 5.914], [4.008, 6.889, 5.078], [3.392, 2.081, 8.366], [5.607, 4.732, 5.448], [0.76, 4.068, 11.058], [7.649, 8.38, 6.253], [3.836, 6.4, 8.221], [9.908, 4.815, 5.943], [5.872, 1.86, 5.799], [9.334, 9.629, 10.935], [5.21, 6.528, 7.37], [1.32, 7.897, 9.732], [9.118, 3.65, 12.903], [7.77, 8.082, 7.863], [5.486, 6.98, 10.748], [9.521, 6.74, 9.206], [9.162, 8.438, 5.616], [3.307, 0.58, 7.743], [7.974, 6.794, 8.782], [9.102, 10.04, 12.519], [9.824, 3.45, 11.471], [0.934, 4.253, 5.837], [1.846, 3.906, 12.246], [4.21, 3.451, 8.629], [7.119, 0.885, 9.534], [2.487, 3.602, 17.674], [1.057, 9.302, 8.95], [3.699, 9.095, 14.847], [0.987, 2.714, 5.216], [4.686, 3.27, 10.197], [1.383, 4.032, 7.366], [1.86, 5.415, 5.204], [4.829, 0.07, 7.492], [1.22, 3.191, 9.796], [7.218, 2.234, 10.492], [2.594, 0.757, 6.288], [7.766, 3.491, 6.284], [8.112, 4.922, 12.957], [0.278, 0.039, 5.408], [2.464, 6.873, 5.674], [5.734, 8.271, 11.733], [0.528, 1.597, 7.597], [0.079, 7.061, 10.337], [1.073, 1.298, 6.067], [4.055, 7.763, 14.048], [2.351, 6.257, 16.763], [8.911, 5.282, 17.773], [2.475, 8.802, 21.502], [1.004, 8.805, 20.108], [5.077, 0.372, 18.142], [8.975, 8.813, 19.901], [2.477, 1.8, 21.501], [8.916, 8.597, 17.803], [2.237, 0.767, 17.035], [7.416, 1.611, 16.606], [1.329, 0.053, 21.922], [6.688, 7.004, 14.491], [2.476, 5.298, 21.499], [10.392, 3.551, 20.386], [7.661, 3.637, 18.181], [7.729, 5.303, 21.486], [3.774, 7.05, 21.872], [5.139, 7.052, 20.396], [3.708, 1.815, 17.789], [3.773, 0.051, 21.877], [7.174, 9.212, 16.871], [7.787, 6.875, 17.184], [1.63, 6.115, 13.902], [8.976, 1.802, 19.904], [7.913, 4.595, 15.878], [1.008, 5.3, 20.103], [5.137, 0.052, 20.398], [3.771, 5.326, 17.78], [4.283, 0.023, 14.37], [4.657, 8.924, 16.204], [0.045, 8.597, 16.632], [3.721, 8.806, 19.916], [10.323, 4.237, 13.91], [9.971, 6.956, 18.394], [5.241, 5.308, 16.318], [2.146, 3.71, 14.885], [6.251, 8.803, 20.102], [5.14, 3.551, 20.395], [0.954, 3.735, 16.446], [10.214, 3.647, 18.216], [6.253, 1.8, 20.109], [10.314, 5.525, 16.176], [10.394, 7.052, 20.384], [0.619, 10.494, 16.252], [9.026, 7.055, 21.854], [6.583, 0.05, 21.92], [7.728, 8.803, 21.487], [8.979, 5.304, 19.901], [5.932, 7.344, 16.514], [1.329, 3.552, 21.922], [9.024, 0.055, 21.864], [3.725, 1.799, 19.915], [2.073, 9.078, 15.182], [8.459, 5.998, 14.527], [10.383, 2.006, 16.285], [7.731, 1.801, 21.492], [10.391, 0.055, 20.389], [3.773, 3.548, 21.871], [5.892, 0.195, 16.192], [8.942, 1.994, 17.796], [6.253, 5.303, 20.101], [6.584, 3.556, 21.917], [1.331, 7.049, 21.917], [4.985, 6.939, 18.246], [9.024, 3.554, 21.857], [1.112, 7.148, 15.508], [3.725, 5.298, 19.915], [6.314, 3.524, 16.661], [1.007, 1.803, 20.107], [6.585, 7.054, 21.915], [9.825, 0.081, 18.037], [8.403, 0.664, 13.792], [8.54, 2.321, 13.516], [5.397, 0.675, 13.442], [9.733, 7.602, 14.273], [5.426, 7.201, 13.13], [4.925, 2.087, 16.135], [9.643, 10.31, 14.791], [4.973, 3.575, 18.268], [9.598, 9.07, 13.794]]}, "structure_after_r2SCAN": {"cell_angstrom": [10.5, 10.5, 27.0], "elements": "O O Si O Si O Si O O O O Si O Si O O Si O O O O O O Si O O O O Si O O O Si Si Si O O Si O O Si O Si O O Si Si O O Si O Si Si O Si Si O O O O O O O O O O O Si O O Si Si O O Hf Hf O O O Hf Hf O O O O Hf Hf O Hf O Hf Hf O O O O O O O Hf Hf O O O O O O O O O Hf Hf O O O Hf Hf O O Hf O Hf O O O O Hf O Hf Hf O Hf Hf O O O O O Hf O Hf O O O Al O Be O Al O O O Be", "tags": "000011001110110101010000001100001000010110110011101011110100011001001010111221221112122122212111212211112111122112121222212221112221122212121221111111111", "positions_angstrom": [[2.664, 7.051, 7.294], [5.564, 3.476, 7.766], [6.219, 0.589, 6.796], [2.446, 10.055, 8.706], [1.462, 4.833, 13.658], [8.035, 10.215, 10.094], [6.163, 3.412, 6.265], [1.375, 8.033, 5.261], [6.785, 0.6, 14.288], [6.809, 6.647, 9.916], [9.688, 8.2, 11.332], [8.824, 4.387, 7.083], [5.158, 6.102, 12.051], [5.62, 2.191, 10.86], [7.292, 1.156, 7.908], [0.644, 5.801, 10.953], [5.41, 6.345, 5.772], [4.203, 7.054, 9.661], [6.736, 7.254, 5.462], [0.081, 10.227, 9.978], [0.376, 8.959, 7.513], [8.032, 5.595, 7.763], [9.531, 3.603, 8.323], [0.558, 3.048, 8.345], [3.46, 4.846, 8.344], [6.916, 9.828, 6.061], [5.36, 1.972, 12.4], [5.533, 0.774, 9.973], [0.179, 8.973, 5.914], [4.008, 6.889, 5.078], [3.392, 2.081, 8.366], [5.607, 4.732, 5.448], [0.766, 4.19, 11.057], [7.649, 8.38, 6.253], [3.836, 6.4, 8.221], [9.908, 4.815, 5.943], [5.872, 1.86, 5.799], [9.332, 9.756, 10.932], [5.21, 6.528, 7.37], [1.272, 7.965, 9.744], [9.102, 3.965, 12.892], [7.77, 8.082, 7.863], [5.452, 7.052, 10.748], [9.442, 6.759, 9.308], [9.162, 8.438, 5.616], [3.307, 0.58, 7.743], [7.926, 6.788, 8.789], [9.111, 10.289, 12.494], [9.807, 3.638, 11.487], [0.934, 4.253, 5.837], [1.83, 4.073, 12.28], [4.21, 3.451, 8.629], [7.112, 0.934, 9.528], [2.493, 4.048, 17.69], [1.034, 9.352, 8.94], [3.719, 9.483, 14.849], [0.987, 2.714, 5.216], [4.694, 3.346, 10.189], [1.383, 4.032, 7.366], [1.86, 5.415, 5.204], [4.829, 0.07, 7.492], [1.194, 3.254, 9.817], [7.254, 2.314, 10.432], [2.594, 0.757, 6.288], [7.766, 3.491, 6.284], [8.129, 5.267, 12.908], [0.278, 0.039, 5.408], [2.464, 6.873, 5.674], [5.741, 8.415, 11.624], [0.528, 1.597, 7.597], [0.033, 7.158, 10.374], [1.073, 1.298, 6.067], [4.093, 8.17, 14.026], [2.347, 6.674, 16.752], [8.917, 5.736, 17.775], [2.462, 9.27, 21.514], [0.992, 9.273, 20.121], [5.063, 0.81, 18.17], [8.962, 9.281, 19.914], [2.464, 2.268, 21.514], [8.927, 9.036, 17.808], [2.241, 1.203, 17.038], [7.4, 2.034, 16.662], [1.316, 0.521, 21.935], [6.696, 7.356, 14.474], [2.463, 5.766, 21.512], [10.38, 4.019, 20.399], [7.665, 4.093, 18.185], [7.716, 5.772, 21.498], [3.761, 7.519, 21.884], [5.126, 7.52, 20.409], [3.7, 2.264, 17.799], [3.76, 0.519, 21.889], [7.174, 9.639, 16.897], [7.793, 7.315, 17.195], [1.623, 6.419, 13.899], [8.963, 2.27, 19.916], [7.899, 5.021, 15.868], [0.995, 5.769, 20.116], [5.124, 0.52, 20.411], [3.772, 5.777, 17.786], [4.296, 0.421, 14.404], [4.659, 9.318, 16.218], [0.049, 9.02, 16.62], [3.708, 9.274, 19.928], [10.304, 4.583, 13.888], [9.974, 7.402, 18.403], [5.224, 5.735, 16.326], [2.117, 4.04, 14.899], [6.238, 9.272, 20.115], [5.127, 4.019, 20.408], [0.956, 4.159, 16.468], [10.213, 4.097, 18.228], [6.24, 2.268, 20.122], [10.312, 5.935, 16.168], [10.381, 7.521, 20.397], [0.626, 10.915, 16.248], [9.013, 7.524, 21.867], [6.57, 0.518, 21.933], [7.715, 9.272, 21.5], [8.966, 5.772, 19.914], [5.95, 7.749, 16.502], [1.316, 4.02, 21.935], [9.011, 0.523, 21.877], [3.712, 2.267, 19.928], [2.091, 9.464, 15.164], [8.471, 6.351, 14.476], [10.38, 2.431, 16.306], [7.718, 2.269, 21.504], [10.378, 0.523, 20.401], [3.76, 4.016, 21.884], [5.891, 0.606, 16.234], [8.947, 2.434, 17.805], [6.24, 5.772, 20.114], [6.571, 4.024, 21.93], [1.318, 7.518, 21.93], [4.997, 7.379, 18.248], [9.011, 4.022, 21.87], [1.116, 7.544, 15.464], [3.712, 5.766, 19.928], [6.312, 3.953, 16.683], [0.994, 2.272, 20.119], [6.572, 7.522, 21.928], [9.83, 0.519, 18.044], [8.413, 0.985, 13.743], [8.494, 2.659, 13.533], [5.447, 0.993, 13.5], [9.754, 7.971, 14.281], [5.42, 7.49, 13.109], [4.921, 2.511, 16.163], [9.703, 10.707, 14.743], [4.974, 4.026, 18.285], [9.633, 9.427, 13.801]]}, "run_times": ["melt and quench of 2 cells with the learned potential PET-MAD, 64 runs (153 atoms): 2,022 to 5,559 s each on 4 vCPUs (AMD EPYC, Intel Xeon).", "r²SCAN relaxation, 128 runs (153 atoms): 87 to 717 s each on 16 vCPUs (AMD EPYC, Intel Xeon).", "HSE06 single point, 4 runs (153 atoms): 352 to 826 s each on 16 vCPUs (AMD EPYC, Intel Xeon)."]}